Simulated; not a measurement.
{"material": "amorphous Sn₅₅Ga₃₅Zn₁₀ oxide", "family": "amorphous oxide semiconductors", "design": {"base": "Sn", "second": "Zn", "second_percent": 10, "third": "Ga", "third_percent": 35, "fourth": null, "fourth_percent": 0}, "nominal_atomic_percent": {"Ga": 12.84, "O": 63.3, "Sn": 20.18, "Zn": 3.67}, "method": "One cell of this glass, which learned potentials quenched from the melt and DFT then relaxed. One cell's values scatter about the glass's. Springs kept the hot anions from pairing. So fast a quench leaves more disorder than a real glass has, and the composition may really crystallise or unmix. VASP then calculated the cells in r²SCAN+rVV10 at one k-point, without spin. A cell counts as relaxed if no force is over 0.15 eV/Å. A learned potential proposes how the ions follow a strain or a field, and directions in which it slides are pinned. That can leave one cell's modulus a fifth too high. The moduli are Voigt's averages, an upper bound. Neighbours are counted within 1.32 times the cation's usual distance to its three nearest anions, and their means are over the cations. The mean bond length averages each kind of bond's median. The formation energy is from the elements' crystals and molecules, whose runs had their own cutoff and k-meshes, with no correction. The electrons' responses are plain r²SCAN's. ε∞ is from our DFT code, by perturbation theory on a 3×3×3 mesh, with the cells as VASP had relaxed them. The ions' part of κ is VASP's, with Born charges from a finite field at one k-point. The spectrum is VASP's, of independent electrons on a 3×3×3 mesh, with the empty bands raised by HSE06's shift. Tauc's line is fitted where α is 30,000 to 200,000 per cm, and no gap is given where it ends well below the cells' lowest transitions. The index is at 633 nm, from our DFT code's ε∞, with that spectrum's dispersion.", "check_against_measurements": {"summary": "Against measurements on dense films and bulk glasses of oxides and oxynitrides, this method's mean error, and its root-mean-square error in a change, were: density 1% low and 5% (45 cases); Young's modulus 18% low and 21% (29 cases); index 1% high and 3% (34 cases); dielectric constant κ 3% low and 37% (76 cases); Tauc gap 13% low and 23% (31 cases, and 1 with no value). Over amorphous materials of all sorts, they were 1% high and 2% for 50 bond lengths, and 1% high and 13% for 53 coordination numbers. No formation energy or thermal conductivity was compared. Those cases had ε∞ from VASP's finite field at one k-point, so the index and κ with our DFT code's ε∞ haven't been compared with measurements.", "properties": {"density": {"bar": "met", "least_change_taken_as_resolved": "12%"}, "Young's modulus": {"bar": "missed, with an error in a change of 21% (23% among films), against a bar of 11% and 64% for predicting no change", "least_change_taken_as_resolved": "26%"}, "refractive index": {"bar": "missed, with an error in a change of 4.1% among films, against a bar of 3.5% and 19% for predicting no change", "least_change_taken_as_resolved": "7%"}, "dielectric constant κ": {"bar": "missed, with an error in a change of 37% (45% among films), against a bar of 15% and 90% for predicting no change", "least_change_taken_as_resolved": "57%"}, "mean bond length": {"bar": "missed, with an error in a change of 2.7% among films, against a bar of 2% and 22% for predicting no change", "least_change_taken_as_resolved": "4%"}, "mean coordination number": {"bar": "missed, with an error in a change of 13% (15% among films), against a bar of 10% and 69% for predicting no change", "least_change_taken_as_resolved": "17%"}}}, "atoms_in_the_cell": {"Ga": 12, "O": 62, "Sn": 20, "Zn": 4}, "density_g_per_cm3": 6.136, "youngs_modulus_gpa": 134.166, "mean_coordination": 5.361, "mean_bond_length_angstrom": 2.014, "formation_energy_ev_per_atom": -1.8, "static_dielectric_constant": 14.897, "refractive_index": 2.075, "bulk_modulus_gpa": 122.387, "shear_modulus_gpa": 50.925, "electronic_dielectric_constant": 4.119, "hse06_gap_between_levels_at_gamma_ev": 2.44, "failures": [], "structure_from_the_learned_potential": {"cubic_cell_side_angstrom": 10.665, "positions_angstrom": {"Ga": [[7.015, 8.317, 7.96], [7.772, 0.914, 9.921], [3.51, 1.647, 6.353], [10.305, 9.764, 8.474], [4.574, 9.223, 10.536], [2.599, 0.639, 9.309], [7.323, 5.276, 7.322], [1.581, 8.718, 0.12], [4.979, 7.601, 2.892], [5.881, 2.624, 4.533], [8.767, 3.717, 3.334], [10.226, 6.758, 9.99]], "O": [[6.199, 3.741, 7.758], [2.323, 3.036, 2.545], [1.156, 5.651, 9.132], [0.93, 10.331, 4.034], [8.704, 4.019, 6.915], [0.104, 7.83, 4.397], [10.545, 3.364, 3.104], [1.816, 1.894, 5.594], [5.635, 5.716, 2.912], [7.296, 3.854, 4.472], [2.52, 2.087, 10.533], [3.584, 9.734, 8.931], [9.063, 1.01, 7.425], [5.044, 5.812, 0.077], [5.243, 2.702, 2.796], [8.191, 6.619, 6.061], [3.607, 1.73, 8.144], [5.863, 5.676, 6.05], [8.815, 8.562, 7.96], [4.617, 0.162, 0.792], [3.596, 4.361, 8.56], [5.101, 2.918, 0.293], [3.165, 7.831, 3.312], [6.056, 8.712, 9.514], [3.859, 6.902, 7.892], [0.984, 0.555, 8.415], [6.518, 1.308, 5.719], [0.256, 8.283, 1.305], [6.33, 7.873, 4.164], [0.302, 6.38, 6.439], [1.1, 5.894, 3.074], [7.439, 10.52, 0.676], [0.166, 9.64, 6.684], [8.484, 9.45, 5.34], [8.83, 8.646, 2.737], [6.848, 6.555, 8.527], [2.899, 0.754, 3.011], [2.577, 4.821, 0.483], [8.236, 2.665, 9.567], [9.545, 0.003, 9.952], [2.754, 5.174, 5.474], [0.463, 8.272, 9.346], [3.178, 7.852, 0.081], [9.259, 5.372, 9.143], [2.613, 8.319, 5.737], [6.477, 1.05, 8.633], [4.957, 9.905, 3.659], [0.105, 3.155, 0.295], [8.618, 7.734, 0.014], [1.753, 10.48, 0.202], [10.022, 0.444, 1.97], [7.922, 3.254, 1.759], [8.741, 5.668, 3.363], [9.987, 1.487, 4.796], [7.451, 0.25, 3.449], [10.216, 5.657, 0.979], [5.673, 8.277, 1.313], [7.435, 5.329, 0.57], [5.859, 9.016, 6.703], [3.698, 10.525, 5.944], [4.449, 3.077, 5.67], [0.716, 3.123, 7.769]], "Sn": [[10.08, 7.01, 2.655], [3.872, 8.826, 7.203], [9.698, 8.023, 6.161], [7.044, 6.027, 4.444], [6.663, 7.036, 10.538], [8.936, 4.043, 0.11], [0.213, 1.31, 6.712], [4.21, 4.875, 6.739], [1.145, 1.733, 3.663], [1.808, 6.717, 4.808], [5.931, 4.277, 1.476], [10.511, 4.855, 7.62], [9.437, 10.41, 3.815], [1.111, 4.386, 1.707], [6.522, 9.903, 4.957], [2.929, 9.73, 4.143], [9.155, 9.491, 0.92], [3.275, 6.056, 9.727], [3.746, 1.872, 1.495], [7.541, 2.244, 7.36]], "Zn": [[0.36, 1.194, 0.356], [1.867, 3.558, 9.425], [5.07, 2.659, 9.049], [6.114, 10.436, 2.049]]}}, "structure_relaxed_by_dft": {"cubic_cell_side_angstrom": 10.651, "positions_angstrom": {"Ga": [[7.02, 8.31, 7.946], [7.75, 0.907, 9.904], [3.511, 1.642, 6.338], [10.306, 9.758, 8.461], [4.576, 9.209, 10.53], [2.603, 0.64, 9.308], [7.328, 5.27, 7.316], [1.589, 8.711, 0.13], [4.97, 7.593, 2.892], [5.872, 2.612, 4.527], [8.752, 3.696, 3.33], [10.213, 6.759, 9.978]], "O": [[6.188, 3.744, 7.756], [2.314, 3.024, 2.537], [1.151, 5.648, 9.126], [0.92, 10.304, 3.995], [8.702, 4.004, 6.897], [0.101, 7.817, 4.385], [10.532, 3.349, 3.088], [1.812, 1.881, 5.571], [5.627, 5.703, 2.91], [7.287, 3.843, 4.477], [2.53, 2.097, 10.522], [3.563, 9.707, 8.924], [9.046, 1.005, 7.416], [5.045, 5.789, 0.062], [5.228, 2.701, 2.793], [8.198, 6.609, 6.053], [3.6, 1.726, 8.131], [5.859, 5.674, 6.04], [8.826, 8.546, 7.954], [4.595, 0.163, 0.802], [3.579, 4.346, 8.552], [5.104, 2.913, 0.292], [3.142, 7.814, 3.305], [6.061, 8.72, 9.498], [3.869, 6.885, 7.889], [0.979, 0.572, 8.418], [6.493, 1.292, 5.722], [0.247, 8.259, 1.296], [6.333, 7.858, 4.164], [0.322, 6.381, 6.434], [1.089, 5.87, 3.078], [7.417, 10.504, 0.684], [0.181, 9.652, 6.655], [8.469, 9.438, 5.337], [8.808, 8.636, 2.738], [6.847, 6.548, 8.522], [2.917, 0.76, 3.03], [2.591, 4.825, 0.51], [8.221, 2.666, 9.548], [9.529, 0.004, 9.943], [2.77, 5.182, 5.464], [0.484, 8.267, 9.324], [3.182, 7.832, 0.092], [9.238, 5.37, 9.12], [2.606, 8.3, 5.738], [6.453, 1.042, 8.612], [4.945, 9.854, 3.647], [0.105, 3.156, 0.271], [8.604, 7.73, 0.013], [1.745, 10.477, 0.224], [9.999, 0.454, 1.967], [7.901, 3.237, 1.748], [8.726, 5.656, 3.354], [9.964, 1.496, 4.792], [7.431, 0.27, 3.454], [10.195, 5.644, 0.976], [5.668, 8.26, 1.308], [7.436, 5.338, 0.59], [5.849, 8.989, 6.687], [3.706, 10.502, 5.93], [4.444, 3.083, 5.661], [0.717, 3.125, 7.731]], "Sn": [[10.061, 6.996, 2.65], [3.869, 8.804, 7.198], [9.699, 8.021, 6.151], [7.04, 6.014, 4.443], [6.651, 7.029, 10.522], [8.92, 4.044, 0.106], [0.209, 1.307, 6.7], [4.214, 4.873, 6.742], [1.139, 1.721, 3.644], [1.81, 6.708, 4.787], [5.926, 4.275, 1.47], [10.498, 4.858, 7.606], [9.412, 10.408, 3.814], [1.11, 4.379, 1.699], [6.507, 9.885, 4.951], [2.919, 9.717, 4.142], [9.131, 9.481, 0.924], [3.267, 6.037, 9.72], [3.741, 1.877, 1.499], [7.524, 2.242, 7.35]], "Zn": [[0.339, 1.199, 0.33], [1.851, 3.534, 9.397], [5.052, 2.661, 9.04], [6.093, 10.452, 2.058]]}}, "run_times": ["r²SCAN response to a field in our DFT code, 4 runs (98 to 101 atoms): 26 to 27 s each on one H100."]}